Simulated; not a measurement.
{"formula": "ThOSe", "space_group": "P4/nmm", "property": "point defect", "of": {"defect": "interstitial Se"}, "method": {"name": "HSE06 supercell at one k-point, with the atoms held where r²SCAN left them after a search in PBEsol, and corrected for its size", "program": "VASP 6.6.1, with our DFT code for the band gap and the permittivities, and pydefect 0.10.1 for the correction"}, "notes": ["Charges from +2 to −2 were calculated, in a supercell of 48 atoms whose images lie 10.7 Å apart. There, at one mean-value k-point, away from Γ, VASP relaxed 23 defect structures with PBEsol, and then, with r²SCAN, the best at each charge that the defect held. A relaxation stops, often at its first step in the second functional, once it is predicted to gain under 4 meV more in the first or 8 meV in the second, and that gain is counted. One that runs out of steps may have up to 50 meV left. The size correction (after Kumagai and Oba) uses a static permittivity of 22 to 26 by axis.", "Only its likeliest places were calculated, so a lower one may have been missed. Only the nearest neighbours are listed, so longer bonds may be left out.", "The remaining notes are on the crystal's structure and ground state.", "The gap in r²SCAN is typically 20 to 30% too narrow, by our tests.", "With spin–orbit coupling a gap in r²SCAN is usually too narrow, so it needn't be nearer the real one than the gap without."], "caution": "Some of these results are doubtful; see the notes after them.", "structure": {"origin_choice": 2, "cell": {"a": 4.038, "c": 7.071}, "sites": [["Th", "2c", 0.25, 0.25, 0.1876], ["O", "2a", 0.75, 0.25, 0], ["Se", "2c", 0.25, 0.25, 0.6384]], "relaxed_in": "r²SCAN", "starting_structure": "a measured one from the Crystallography Open Database"}, "values": {"host_band_gap_eV": 1.61, "stable_charges": [2, 0], "further_charges_may_be_stable": true, "transition_levels": [{"charges": "+2/0", "above_valence_band_eV": 0.35, "below_conduction_band_eV": 1.26}]}, "ground_state": {"method": "r²SCAN", "program": "our DFT code", "energy_above_hull_meV_per_atom": 0, "magnetic_order": "none"}, "notes_on_the_results": {"notes": ["VASP then ran HSE06 on three of the defect's structures and on the perfect cell, with the atoms held. Those are the states that were stable in r²SCAN or might become so, and the hybrid hasn't tested any other charge. The valence-band top is the perfect cell's highest level, moved by r²SCAN's step from its k-point to the true top, and the gap of 1.6 eV is HSE06's by our DFT code. These values leave out spin–orbit coupling, which narrows the ground state's gap by 0.20 eV.", "As the Fermi level rises through the gap, the defect's charge goes from +2 to 0. (+2/0) lies 0.35 eV above the valence-band top and 1.26 eV below the conduction-band bottom. It takes more than one electron at once, but there the charge +1 lies 0.08 eV higher, so near that a negative U isn't shown. No negative state was found to be stable in the gap.", "Counting from the valence-band top, the study from r²SCAN's energies, in the same gap, has (+2/0) at 0.35 eV.", "At a charge of 0, it has 2 Se at 2.35 Å and 2 Th at 2.84 Å. At a charge of +2, it has 3 Se at 2.34 to 2.48 Å and 1 Th at 2.83 Å.", "Much of the conduction-band bottom lies on Th, whose 5f levels r²SCAN misplaces, so the defect's levels are less sure than usual."], "on_the_method": {"known_error": "This sort of defect wasn't checked systematically, but donors' levels deeper than 0.1 eV were 0.3 eV from measured ones on average, and anion vacancies' 0.5 eV."}}, "run_times": {"this_property": ["Our DFT code, r²SCAN single point (6 atoms, 72 k-points): 6 s on 4 vCPUs (AMD EPYC).", "Our DFT code, HSE06 single point (6 atoms, 128 k-points): 35 s on 16 vCPUs (AMD EPYC).", "Our DFT code, r²SCAN single point with band energies (6 atoms, 144 k-points, bands at 4 k-points): 7 s on 4 vCPUs (AMD EPYC).", "Our DFT code, r²SCAN DFPT Γ-point phonons, permittivity and Born charges with their ground state (6 atoms, 192 k-points, further k-points of its own for the field's response): 34 s on 16 vCPUs (AMD EPYC).", "pydefect, finite-size charge corrections, 21 runs: 2 to 3 s each on 4 vCPUs, summing to 51 s.", "Its runs, timed or not, include those on the perfect crystal, and the semilocal search for the defect's structures."]}}